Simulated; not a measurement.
{"formula": "CaIrZnAl", "space_group": "Amm2", "property": "orbital make-up of the electronic states", "method": {"name": "r²SCAN, with Löwdin's projections of the states", "program": "our DFT code", "known_error": "In our tests on 61 crystals, our DFT code and VASP agreed within 0.05 eV on a centre and 1 point on a share nine times in ten, but another choice of orbitals often changes a share by 10 to 60% of itself, and typically moves a centre by 0.1 eV, or by 0.3 for an early metal's d and 0.7 for a metal's p."}, "notes": ["Our DFT code projects the states on free atoms' orbitals, made orthogonal by Löwdin's method, and our own script averages over energy, so counts and shares are approximate.", "A shell's centre is the mean energy of the middle 80% of its filled states, over all its element's atoms, and its marks are the means around their 10% and 90% points. Its count includes its share of the bonds, so a formally empty shell has one too.", "In our tests against measurement (in arXiv:1505.05245 and arXiv:2007.11150), r²SCAN put the d states of Zn and Cd 1.6 to 3.2 eV too high.", "Energies are from the Fermi level, and states are counted down to −12 eV, or −17 for Zn 3d and Al 3p. A shell may have gaps between its marks, so its centre is a mean and needn't be a level. Weight in a distant band can pull a mark far out, and the centre too.", "Densities of states are of both spins, and are converged to about 5%, except beside narrow peaks and in dips. Those at the Fermi level are averaged over about 0.1 eV, so beside a steep edge they take in its tail.", "The rest of the states lies in shells that aren't named, such as most elements' outer s, or in no orbital, as between the atoms. Most metals' empty p shells aren't projected on, so their neighbours' counts and shares take in part of that weight.", "The empty d shell of Ca is projected on for the shares, and not for the counts.", "The d shell of Ca is wide enough to take in part of the neighbours' states, so its weight at the Fermi level can be too high.", "These states are calculated without spin–orbit coupling, which would split Ir 5d."], "structure": {"cell": {"a": 7.201, "b": 4.104, "c": 10.621}, "sites": [["Ca", "2a", 0, 0, 0], ["Ca", "2b", 0.5, 0, 0.1146], ["Ir", "2a", 0, 0, 0.271], ["Ir", "2b", 0.5, 0, 0.8307], ["Zn", "4c", 0.3104, 0, 0.3972], ["Al", "4c", 0.1916, 0, 0.7285]], "relaxed_in": "r²SCAN", "starting_structure": "a calculated one from the Open Quantum Materials Database"}, "values": {"filled_shells": {"Ir 5d": {"electrons_per_atom": 8.6, "centre_eV": -2.62, "lower_mark_eV": -4.5, "upper_mark_eV": -1.3}, "Zn 3d": {"electrons_per_atom": 10.0, "centre_eV": -7.23, "lower_mark_eV": -7.5, "upper_mark_eV": -6.8}, "Al 3p": {"electrons_per_atom": 2.5, "centre_eV": -3.13, "lower_mark_eV": -6.5, "upper_mark_eV": -0.4}}, "states_at_the_fermi_level_per_eV_per_atom": 0.38, "mean_states_per_eV_per_atom_in_ranges_from_the_fermi_level": {"−1.5 to 0 eV": 0.45, "−0.3 to 0 eV": 0.41, "0 to 0.3 eV": 0.47, "0 to 1.5 eV": 0.45}, "shares_at_the_fermi_level_percent": {"Al 3p": 33, "Ir 5d": 22, "Ca 3d": 18, "Zn 3d": 1, "the rest": 27}, "states_at_the_fermi_level_per_eV_per_atom_of_its_element": {"Ca 3d": 0.27, "Ir 5d": 0.33, "Zn 3d": 0.011, "Al 3p": 0.5}}, "ground_state": {"method": "r²SCAN", "program": "our DFT code", "energy_above_hull_meV_per_atom": 87, "magnetic_order": "none"}, "notes_on_the_results": {"notes": ["Within 1.5 eV of the Fermi level the density of states, per eV and atom and averaged over about 0.1 eV, is highest (0.59) at the lower end of that range. Within 1.5 eV of the Fermi level it is lowest (0.35) at the upper end of that range."]}, "run_times": {"this_property": ["Our DFT code, r²SCAN single point with density of states, 2 runs (8 atoms, 405 k-points, 2,601-point k-mesh for the density of states): 49 to 65 s each on 16 vCPUs (Intel Xeon).", "Of these, the runs added for the analysis of the shells (methods run: r²SCAN) used 17 vCPU-minutes.", "Of these, the runs added for the analysis of the Fermi level (methods run: r²SCAN) used 13 vCPU-minutes.", "A calculation may also rest on runs that weren't added for it."]}}